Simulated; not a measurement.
{"formula": "BaSrMgGa", "space_group": "F-43m", "property": "Bader charges", "method": {"name": "r²SCAN, with Bader's analysis of the density", "program": "our DFT code", "known_error": "In our tests on over 100 crystals, our DFT code's and VASP's mean charges of an element differed by 0.01 e in the median, and by about 0.3 e at most, in perchlorates, where our DFT code's match a calculation with all the electrons."}, "notes": ["A Bader charge is not an oxidation state: in a salt it's usually smaller, and in an alloy it also counts how the atoms share the space.", "Our own script averages the atoms' charges, and gives any maximum of the density on a bond between two like atoms of a non-metal or metalloid to those atoms.", "Electrons between the atoms, as in an electride, count as an atom's unless the density has a maximum there."], "structure": {"cell": {"a": 8.224}, "sites": [["Ba", "4a", 0, 0, 0], ["Sr", "4b", 0.5, 0.5, 0.5], ["Mg", "4c", 0.25, 0.25, 0.25], ["Ga", "4d", 0.75, 0.75, 0.75]], "relaxed_in": "r²SCAN", "starting_structure": "a calculated one from the Alexandria database"}, "values": {"mean_charges_e": {"Ba": 0.96, "Sr": 1.22, "Mg": -0.57, "Ga": -1.61}, "mean_basin_volumes_Å3": {"Ba": 32.1, "Sr": 24.0, "Mg": 37.0, "Ga": 46.0}}, "ground_state": {"method": "r²SCAN", "program": "our DFT code", "energy_above_hull_meV_per_atom": 109, "magnetic_order": "none"}, "run_times": {"this_property": ["Our DFT code, r²SCAN single point with Bader charges (4 atoms, 12×12×12 k-mesh): 15 s on 4 vCPUs (AMD EPYC)."]}}